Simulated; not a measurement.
{"formula": "Sr2PdGa5", "space_group": "Cmcm", "property": "orbital make-up of the electronic states", "method": {"name": "r²SCAN, with Löwdin's projections of the states", "program": "our DFT code", "known_error": "In our tests on 61 crystals, our DFT code and VASP agreed within 0.05 eV on a centre and 1 point on a share nine times in ten, but another choice of orbitals often changes a share by 10 to 60% of itself, and typically moves a centre by 0.1 eV, or by 0.3 for an early metal's d and 0.7 for a metal's p."}, "notes": ["Our DFT code projects the states on free atoms' orbitals, made orthogonal by Löwdin's method, and our own script averages over energy, so counts and shares are approximate.", "A shell's centre is the mean energy of the middle 80% of its filled states, over all its element's atoms, and its marks are the means around their 10% and 90% points. Its count includes its share of the bonds, so a formally empty shell has one too.", "Energies are from the Fermi level, and states are counted down to −12 eV, or −17 for Ga 4s and Ga 4p. A shell may have gaps between its marks, so its centre is a mean and needn't be a level. Weight in a distant band can pull a mark far out, and the centre too.", "Densities of states are of both spins, and are converged to about 5%, except beside narrow peaks and in dips. Those at the Fermi level are averaged over about 0.1 eV, so beside a steep edge they take in its tail.", "The rest of the states lies in shells that aren't named, such as most elements' outer s, or in no orbital, as between the atoms. Most metals' empty p shells aren't projected on, so their neighbours' counts and shares take in part of that weight.", "The empty d shell of Sr is projected on for the shares, and not for the counts.", "The d shell of Sr is wide enough to take in part of the neighbours' states, so its weight at the Fermi level can be too high."], "values": {"filled_shells": {"Pd 4d": {"electrons_per_atom": 9.5, "centre_eV": -2.89, "lower_mark_eV": -3.7, "upper_mark_eV": -2.0}, "Ga 4s": {"electrons_per_atom": 1.2, "centre_eV": -6.13, "lower_mark_eV": -9.2, "upper_mark_eV": -1.9}, "Ga 4p": {"electrons_per_atom": 2.3, "centre_eV": -2.9, "lower_mark_eV": -7.4, "upper_mark_eV": -0.6}}, "states_at_the_fermi_level_per_eV_per_atom": 0.25, "mean_states_per_eV_per_atom_in_ranges_from_the_fermi_level": {"−1.5 to 0 eV": 0.4, "−0.3 to 0 eV": 0.3, "0 to 0.3 eV": 0.29, "0 to 1.5 eV": 0.34}, "shares_at_the_fermi_level_percent": {"Ga 4p": 59, "Sr 4d": 22, "Ga 4s": 7, "Pd 4d": 6, "the rest": 5}, "states_at_the_fermi_level_per_eV_per_atom_of_its_element": {"Sr 4d": 0.22, "Pd 4d": 0.12, "Ga 4s": 0.029, "Ga 4p": 0.23}}, "structure": {"cell": {"a": 4.396, "b": 17.127, "c": 9.246}, "sites": [["Sr", "4a", 0, 0, 0], ["Sr", "4c", 0, 0.1998, 0.25], ["Pd", "4c", 0, 0.5593, 0.25], ["Ga", "4c", 0, 0.412, 0.25], ["Ga", "8f", 0, 0.1869, 0.6092], ["Ga", "8f", 0, 0.3543, 0.5213]], "relaxed_in": "r²SCAN", "starting_structure": "a calculated one from the Alexandria database"}, "ground_state": {"method": "r²SCAN", "program": "our DFT code", "energy_above_hull_meV_per_atom": 84, "magnetic_order": "none"}, "notes_on_the_results": {"notes": ["Within 1.5 eV of the Fermi level the density of states, per eV and atom and averaged over about 0.1 eV, is highest (0.50) at −0.95 eV. Within 1.5 eV of the Fermi level it is lowest (0.25) at the Fermi level."]}, "run_times": {"this_property": ["Our DFT code, r²SCAN single point with density of states, 2 runs (16 atoms, 256 k-points, 1,792-point k-mesh for the density of states): 70 s to 1.8 min each on 16 vCPUs.", "Of these, the runs added for the analysis of the shells (methods run: r²SCAN) used 19 vCPU-minutes.", "Of these, the runs added for the analysis of the Fermi level (methods run: r²SCAN) used 28 vCPU-minutes.", "A calculation may also rest on runs that weren't added for it."]}}